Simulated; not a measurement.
{"formula": "ScAgZn14", "space_group": "Amm2", "property": "orbital make-up of the electronic states", "method": {"name": "r²SCAN, with Löwdin's projections of the states", "program": "our DFT code", "known_error": "In our tests on 61 crystals, our DFT code and VASP agreed within 0.05 eV on a centre and 1 point on a share nine times in ten, but another choice of orbitals often changes a share by 10 to 60% of itself, and typically moves a centre by 0.1 eV, or by 0.3 for an early metal's d and 0.7 for a metal's p."}, "notes": ["Our DFT code projects the states on free atoms' orbitals, made orthogonal by Löwdin's method, and our own script averages over energy, so counts and shares are approximate.", "A shell's centre is the mean energy of the middle 80% of its filled states, over all its element's atoms, and its marks are the means around their 10% and 90% points. Its count includes its share of the bonds, so a formally empty shell has one too.", "In our tests against measurement (in arXiv:1505.05245 and arXiv:2007.11150), r²SCAN put the d states of Zn and Cd 1.6 to 3.2 eV too high.", "Energies are from the Fermi level, and states are counted down to −12 eV, or −17 for Sc 3d and Zn 3d. A shell may have gaps between its marks, so its centre is a mean and needn't be a level. Weight in a distant band can pull a mark far out, and the centre too.", "Densities of states are of both spins, and are converged to about 5%, except beside narrow peaks and in dips. Those at the Fermi level are averaged over about 0.1 eV, so beside a steep edge they take in its tail.", "The d shell of Sc is wide enough to take in part of the neighbours' states, so its weight in the filled states and at the Fermi level can be too high."], "caution": "Some of these results are doubtful; see the notes after them.", "structure": {"cell": {"a": 8.471, "b": 6.196, "c": 9.255}, "sites": [["Sc", "2a", 0, 0, 0], ["Ag", "2a", 0, 0, 0.4447], ["Zn", "2b", 0.5, 0, 0.4222], ["Zn", "2b", 0.5, 0, 0.976], ["Zn", "4c", 0.2439, 0, 0.2531], ["Zn", "4c", 0.2573, 0, 0.8039], ["Zn", "4d", 0, 0.2043, 0.7209], ["Zn", "4e", 0.5, 0.2186, 0.7029], ["Zn", "8f", 0.2595, 0.2184, 0.5318]], "relaxed_in": "r²SCAN", "starting_structure": "a calculated one from the Alexandria database"}, "values": {"filled_shells": {"Sc 3d": {"electrons_per_atom": 2.5, "centre_eV": -1.67, "lower_mark_eV": -6.1, "upper_mark_eV": -0.2}, "Ag 4d": {"electrons_per_atom": 9.8, "centre_eV": -5.48, "lower_mark_eV": -6.8, "upper_mark_eV": -4.5}, "Zn 3d": {"electrons_per_atom": 10.0, "centre_eV": -7.77, "lower_mark_eV": -8.4, "upper_mark_eV": -7.2}}, "states_at_the_fermi_level_per_eV_per_atom": 0.3, "mean_states_per_eV_per_atom_in_ranges_from_the_fermi_level": {"−1.5 to 0 eV": 0.31, "−0.3 to 0 eV": 0.31, "0 to 0.3 eV": 0.28, "0 to 1.5 eV": 0.28}, "shares_at_the_fermi_level_percent": {"Sc 3d": 28, "Zn 3d": 2, "Ag 4d": 1, "the rest": 69}, "states_at_the_fermi_level_per_eV_per_atom_of_its_element": {"Sc 3d": 1.33, "Ag 4d": 0.047, "Zn 3d": 0.008}}, "ground_state": {"method": "r²SCAN", "program": "our DFT code", "energy_above_hull_meV_per_atom": 101, "magnetic_order": "none"}, "notes_on_the_results": {"notes": ["Within 1.5 eV of the Fermi level the density of states, per eV and atom and averaged over about 0.1 eV, is highest (0.34) at the upper end of that range. Within 1.5 eV of the Fermi level it is lowest (0.24) at +1.15 eV.", "The rest of the states lies in shells that aren't named, such as most elements' outer s, or in no orbital, as between the atoms. At the Fermi level it is so large that the named shells are a poor description. Most metals' empty p shells aren't projected on, so their neighbours' counts and shares take in part of that weight."]}, "run_times": {"this_property": ["Our DFT code, r²SCAN single point with density of states (16 atoms, 245 k-points, 1,352-point k-mesh for the density of states): 55 s on 16 vCPUs (AMD EPYC)."]}}